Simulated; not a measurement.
{"formula": "V5RhIr4", "space_group": "P4/mmm", "property": "optical response and colour of a metal", "method": {"name": "r²SCAN", "program": "dft", "known_error": "In our tests on 21 metals, its reflectance near 633 nm missed the measured one by 4 percentage points in the median, but by 19 to 28 in copper, TiN and AuAl₂, and in an earlier test by 38 in VN."}, "notes": ["The spectrum is that of independent particles, without local fields or spin–orbit coupling. The free electrons' damping isn't calculated, but taken as 0.1 eV. The transitions between bands are smeared by 0.1 eV, and their lifetimes, which would smooth peaks and dips, are left out.", "A reflectance is a flat surface's at normal incidence, and the colour is that of its mirror reflection in daylight. They and ε are means over polarisations. The film is free-standing and has that mean ε, and the sunlight is AM1.5G. The sphere is far smaller than the wavelength, and a value for a range is a mean over photon energy.", "These are the figures of the magnetic order that is given, and can change much with that order. The plasma energy and colour can be far off if the moments are false.", "The lowest plasmon is taken as the first energy at which ε₁ rises through zero with an ε₂ under 2, or under 5 if that zero is sharp. The strongest peak of energy loss can lie far higher. Over 8 eV ε₁ often grazes zero, so the plasmon can be many eV wide, and another zero could have counted. Its energy hasn't been tested against measurement.", "The remaining notes are on the crystal's structure and ground state.", "r²SCAN can give a metal moments that are too large, or that the real one lacks, and can choose the wrong order."], "caution": "The crystal's structure or ground state is in some doubt; see the notes after the results.", "structure": {"cell": {"a": 2.75, "c": 18.088}, "sites": [["V", "1a", 0, 0, 0], ["V", "2g", 0, 0, 0.2004], ["V", "2g", 0, 0, 0.4], ["Rh", "1d", 0.5, 0.5, 0.5], ["Ir", "2h", 0.5, 0.5, 0.0995], ["Ir", "2h", 0.5, 0.5, 0.3017]], "relaxed_in": "r²SCAN", "starting_structure": "a calculated one from the Alexandria database"}, "values": {"unscreened_plasma_energy_of_free_electrons_eV": 6.13, "least_unscreened_plasma_energy_over_polarisations_eV": 5.32, "polarisation_of_plasmon_and_onset": "across c", "lowest_plasmon_eV": 12.37, "interband_onset_eV": null, "reflectance_percent": {"450 nm": 64, "550 nm": 62, "633 nm": 60, "650 nm": 60}, "permittivity_at_633_nm": {"ε1": 7.8, "ε2": 36}, "interband_ε2": {"0.5 eV": 30, "0.75 eV": 25, "1 eV": 25, "1.25 eV": 27, "1.5 eV": 33, "2 eV": 36, "3 eV": 28, "5 eV": 11}, "colour_CIELAB": {"L*": 83, "a*": -1, "b*": -2, "C*": 2}, "sunlight_absorbed_by_an_opaque_piece_percent": 37, "daylight_through_a_10_nm_film_percent": 11, "width_of_hyperbolic_range_eV": 0.0, "absorption_of_a_small_sphere_in_water_um2_per_um3": {"400 to 700 nm": 7.6, "700 to 1350 nm": 4.0}, "mean_interband_ε2_from_800_to_2500_nm": 27}, "ground_state": {"method": "r²SCAN", "program": "dft", "energy_above_hull_meV_per_atom": 49, "magnetic_order": "ferromagnetic", "kind_of_order_is_decided_in_this_method": false}, "notes_on_the_results": {"notes": ["The free electrons' plasma energy is 6.13 eV (6.5 across c and 5.3 along c). The plasmon is given for light polarised across c, where the crystal conducts best. That polarisation's ε₁ first rises through zero at 1.13 eV, but with an ε₂ of 32 that is too damped to count as a plasmon. The lowest zero that is sharp, or has little loss, is the plasmon at 12.37 eV.", "Up to 8 eV, the mean ε₂ of the transitions between bands has a local peak of 37 at 2.2 eV. For light polarised across c, the ε₂ of the transitions between bands is already over 1 at 0.3 eV, the lowest energy that is looked at, so no onset is given. A clear window, in which it stays under 1 just above the plasmon, is looked for only where the plasmon lies under 5 eV.", "At 633 nm, depending on the polarisation, it reflects 62% across c and 57% along c, a contrast of 5 points.", "The absorption of a small sphere of it in water has no strong, clear peak between 0.5 and 5 eV, but rises to 44 μm² per μm³ by 5 eV. The sphere's plasmon needs ε₁ near −3.5 and a small ε₂.", "The remaining notes are on the crystal's structure and ground state.", "The magnetic order is undecided, since the lowest states are too close to rank with confidence."]}, "run_times": {"this_property": ["r²SCAN single point with independent-particle optics (10 atoms, 676 k-points, 338-point k-mesh for the optics, 173 bands, k·p interpolation between the k-points, spin-polarised): 1.7 min on 16 vCPUs (AMD EPYC)."]}}